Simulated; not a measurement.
{"formula": "Gd2Co3Ge5", "space_group": "C2/c", "property": "Bader charges", "method": {"name": "r²SCAN, with Bader's analysis of the density", "program": "our DFT code", "known_error": "In our tests on over 100 crystals, our DFT code's and VASP's mean charges of an element differed by 0.01 e in the median, and by about 0.3 e at most, in perchlorates, where our DFT code's match a calculation with all the electrons."}, "notes": ["Sites are numbered by element in the order of the structure's list, and are given only where an element's atoms differ by 0.05 e or more.", "A Bader charge is not an oxidation state: in a salt it's usually smaller, and in an alloy it also counts how the atoms share the space.", "Our own script averages the atoms' charges, and gives any maximum of the density on a bond between two like atoms of a non-metal or metalloid to those atoms.", "Electrons between the atoms, as in an electride, count as an atom's unless the density has a maximum there.", "The remaining notes are on the crystal's structure and ground state.", "r²SCAN can give a metal moments that are too large, or that the real one lacks, and can choose the wrong order."], "caution": "The crystal's structure or ground state is in some doubt; see the notes after the results.", "values": {"mean_charges_e": {"Gd": 1.55, "Co": -0.36, "Ge": -0.4}, "charges_of_unlike_sites_e": {"Co1": -0.15, "Co2": -0.47, "Ge1": -0.29, "Ge2": -0.4, "Ge3": -0.37, "Ge4": -0.48}, "mean_basin_volumes_Å3": {"Gd": 16.7, "Co": 13.8, "Ge": 17.6}}, "structure": {"cell": {"a": 11.023, "b": 11.818, "c": 5.735, "beta": 119.43}, "sites": [["Gd", "8f", 0.2352, 0.1364, 0.2343], ["Co", "4e", 0, 0.5051, 0.25], ["Co", "8f", 0.0988, 0.1386, 0.6216], ["Ge", "4e", 0, 0.0093, 0.25], ["Ge", "4e", 0, 0.267, 0.25], ["Ge", "4e", 0, 0.7185, 0.25], ["Ge", "8f", 0.1656, 0.4054, 0.1706]], "relaxed_in": "r²SCAN", "starting_structure": "a calculated one from the Open Quantum Materials Database"}, "ground_state": {"method": "r²SCAN", "program": "our DFT code", "energy_above_hull_meV_per_atom": 0, "magnetic_order": "antiferromagnetic", "kind_of_order_is_decided_in_this_method": false}, "notes_on_the_results": {"notes": ["The remaining notes are on the crystal's structure and ground state.", "The magnetic order is undecided, since the lowest states are too close to rank with confidence."]}, "run_times": {"this_property": ["Our DFT code, r²SCAN single point with Bader charges (40 atoms, 144 k-points, spin-polarised): 13 min on 16 vCPUs (AMD EPYC)."]}}